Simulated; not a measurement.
{"reaction": "MoCp(CO)2(NO) → MoCp(CO)(NO) + CO", "what": "Loss of CO from dicarbonyl(cyclopentadienyl)(nitrosyl)molybdenum as a neutral molecule, in the gas", "ligands": {"Cp": "cyclopentadienyl", "CO": "carbonyl", "NO": "nitrosyl"}, "about": "Each species is calculated as one uncharged molecule in vacuum, in its lowest form found, whatever its form in a real solid, liquid or vapour. Molecules are chosen to fill series, and some have never been made.", "series": ["Loss of CO from MCp(CO)2(NO) as a neutral molecule, in the gas", "Loss of CO from Mo(CO)2(NO)Z as a neutral molecule, in the gas"], "method": {"program": "The DFT code, in Gaussian basis sets, with all electrons and scalar relativity (X2C).", "structures": "Shapes, conformers and spins were searched with the learned potential OrbMol-v2. The lowest few of each spin were then relaxed in PBE0-D3(BJ), which also gave the harmonic vibrations. That used x2c-TZVPPall on C and H, and the energies' basis on other atoms.", "energies": "Single points on those structures, each with a search for lower electronic states, in x2c-TZVPPall (quadruple zeta from K on) with added diffuse functions, and with no counterpoise correction. Open shells are unrestricted, and so is a singlet where that lowers it. Each species has the spin that is lowest in ωB97M-V, which is the main method. ωB97M(2) is a double hybrid. Its second-order term can fail badly for a partly filled d shell, above all in the first row.", "CCSD(T)": "On restricted Hartree–Fock orbitals, in x2c-TZVPPall, plus MP2's change on going to x2c-QZVPPall with added diffuse functions. Hf to Hg instead have cc-pwCVTZ-PP and cc-pwCVQZ-PP, with core potentials. The valence is correlated, with any shells just under it, and the rest is frozen. It isn't extrapolated to a complete basis.", "thermal_terms": "An ideal gas at 1 bar, of rigid rotors with PBE0-D3(BJ)'s unscaled harmonic vibrations. The entropy of modes under about 100 cm⁻¹ is damped by Grimme's formula. Only one conformer counts, so entropies and free energies of floppy molecules are rough. All the methods share these terms, and the spin–orbit shift.", "charges_and_bond_orders": "Intrinsic charges and spin populations come from the DFT code's own form of intrinsic atomic orbitals, and bond orders are Wiberg–Mayer indices in similar orbitals.", "spin_orbit_coupling": "Its shift is that of self-consistent two-component PBE0, in a triple-zeta basis with spin–orbit core potentials on heavy atoms. A light degenerate radical has its first-order lowering instead, and a free F, Cl or Br atom has its hydride's shift plus that lowering (an atom's from the DFT code's built-in PBE atom)."}, "check_against_measurements": "On 25 measured binding enthalpies of neutral ligands (mostly CO on transition metals, and amines and ethers on group 13), ωB97M-V is off by a mean of 13 kJ/mol (12%), and misses the marks that were set beforehand. Its changes between like molecules are 52% off, and 23 of the 27 clear ones have the right sign. The other methods' mean errors are PBE0-D3(BJ) 14% (a miss), r²SCAN-D4 17% (a miss), ωB97M(2) 27% (a miss), CCSD(T) 9.9% on 18. CCSD(T)'s leaves out 2 cases with a free Cu atom or opposed spins, withheld by a rule made after this check showed that such values can be far off.", "check_of_the_search": "Of 139 random reactions that were searched again, with 2.5 times the effort and other random starts, 0 of 263 species and 2 of 32 saddles came out over 4 kJ/mol lower. The largest fall in a barrier was 41 kJ/mol (13%). The reaction enthalpies moved by a mean of 0.1 kJ/mol (0.04%). That leaves out 1 whose repeat hadn't ended.", "doubts": ["Some of these results are doubtful; see the notes after them."], "products_less_reactants": {"enthalpy_at_298_K_kJ_per_mol": {"ωB97M-V": 199.1, "PBE0-D3(BJ)": 228.6, "r²SCAN-D4": 237.9, "ωB97M(2)": 210.8, "CCSD(T)": 205.2}, "agreement": "The 5 values agree on its sign. They span 39 kJ/mol, or 20% of ωB97M-V's.", "its_parts_kJ_per_mol": {"ωB97M-V electronic energy": 206.6, "spin–orbit shift": -0.3, "PBE0-D3(BJ) zero-point energy": -9.9, "heating to 298 K": 2.6}, "PBE0-D3(BJ)_entropy_at_298_K_J_per_mol_K": 158, "ωB97M-V_Gibbs_energy_at_1_bar_kJ_per_mol": {"298 K": 152, "500 K": 119, "700 K": 86}, "D3(BJ)_dispersion's_part_of_PBE0's_value_kJ_per_mol": 9.1}, "the_broken_bond_in_PBE0-D3(BJ)": {"ligand": "CO", "distances_Å": {"Mo–C": 1.978}, "bond_order": 1.01, "relaxed_force_constant_N_per_m": 271, "ligand's_intrinsic_charge_e": -0.07, "ligand's_Bader_charge_e": -0.29, "electronic_energy_to_part_the_unrelaxed_fragments_kJ_per_mol": 250, "their_relaxation_afterwards_kJ_per_mol": {"the rest": -11, "the ligand": -2}}, "ceilings_on_the_rate": {"method": "A rough ceiling, as no path was searched: the equilibrium constant, times the rate at which the two products would rejoin if every collision of hard spheres 5 Å across did so, and at most kT/h. A barrier to rejoining, a change of spin or the need to line up makes the real rate lower, perhaps by powers of ten. It's the forward rate alone, in the high-pressure limit, so a small molecule at a reactor's pressure can be far slower, and a surface far faster. The rates aren't checked against measurements, and an error of 10 kJ/mol changes one 8-fold at 300 °C. The methods share their entropies, whose error can be tenfold too, and isn't in the spread.", "200 °C": {"log10_of_the_rate_per_s": {"ωB97M-V": -3.7, "PBE0-D3(BJ)": -7.0, "r²SCAN-D4": -8.0, "ωB97M(2)": -5.0, "CCSD(T)": -4.4}, "spread_across_methods_in_powers_of_ten": 4.3, "in_ωB97M-V": {"set_by": "the products' parting", "ΔH_kJ_per_mol": 198, "log10_of_the_prefactor_of_exp(−ΔH/RT)_per_s": 18.1}}, "300 °C": {"log10_of_the_rate_per_s": {"ωB97M-V": 0.1, "PBE0-D3(BJ)": -2.6, "r²SCAN-D4": -3.5, "ωB97M(2)": -1.0, "CCSD(T)": -0.5}, "spread_across_methods_in_powers_of_ten": 3.5, "in_ωB97M-V": {"set_by": "the products' parting", "ΔH_kJ_per_mol": 197, "log10_of_the_prefactor_of_exp(−ΔH/RT)_per_s": 18.1}}, "400 °C": {"log10_of_the_rate_per_s": {"ωB97M-V": 2.8, "PBE0-D3(BJ)": 0.5, "r²SCAN-D4": -0.2, "ωB97M(2)": 1.9, "CCSD(T)": 2.3}, "spread_across_methods_in_powers_of_ten": 3.0, "in_ωB97M-V": {"set_by": "the products' parting", "ΔH_kJ_per_mol": 196, "log10_of_the_prefactor_of_exp(−ΔH/RT)_per_s": 18.0}}}, "species": [{"species": "MoCp(CO)2(NO)", "name": "dicarbonyl(cyclopentadienyl)(nitrosyl)molybdenum", "formula": "C7H5MoNO3", "spin": "singlet", "spins_tried": ["singlet", "triplet", "quintet"], "starts_relaxed": {"by the learned potential": 38, "by DFT, until clearly higher": 5}, "in_PBE0-D3(BJ)": {"bonds_to_the_centre": [{"ligand": "Cp", "count": 1, "binds": "by 5 of its 5 possible donor atoms", "distances_Å": {"Mo–C": [2.339, 2.359, 2.359, 2.384, 2.385]}, "sum_of_those_bonds'_orders": 1.08, "ligand's_intrinsic_charge_e": -0.32}, {"ligand": "CO", "count": 2, "distances_Å": {"Mo–C": 1.977}, "bond_order": 1.02, "relaxed_force_constant_N_per_m": 272, "ligand's_intrinsic_charge_e": -0.07}, {"ligand": "NO", "count": 1, "distances_Å": {"Mo–N": 1.797}, "bond_order": 1.52, "relaxed_force_constant_N_per_m": 526, "ligand's_intrinsic_charge_e": -0.14}], "angles_degrees": {"C–Mo–C": [89], "C–Mo–Cp": [122], "C–Mo–N": [91], "Cp–Mo–N": [131]}, "centre's_charge_e": {"intrinsic": 0.6, "Bader": 1.44}, "dipole_moment_D": 3.78, "highest_filled_level_eV": -6.37, "orbital_gap_eV": 4.58, "zero_point_energy_kJ_per_mol": 288.8, "entropy_at_298_K_J_per_mol_K": 442, "strongest_harmonic_infrared_bands_[cm⁻¹,km/mol]": [[482, 63], [816, 60], [1830, 1340], [2050, 1167], [2115, 762]], "atoms_Å": "Mo 0.000 0.000 0.000; C -2.308 0.378 -0.038; C -1.966 -0.194 -1.289; C -1.129 0.734 -1.968; C -0.958 1.861 -1.142; C -1.687 1.648 0.060; H -2.939 -0.075 0.712; H -2.301 -1.145 -1.670; H -0.695 0.595 -2.946; H -0.371 2.735 -1.379; H -1.773 2.341 0.882; C 1.225 -1.181 -1.008; O 1.905 -1.875 -1.610; C 1.570 1.037 0.610; O 2.456 1.662 0.972; N 0.107 -1.067 1.442; O 0.120 -1.752 2.380"}}, {"species": "MoCp(CO)(NO)", "name": "carbonyl(cyclopentadienyl)(nitrosyl)molybdenum", "formula": "C6H5MoNO2", "spin": "singlet", "spins_tried": ["singlet", "triplet", "quintet"], "electronic_energies_of_other_low_spins_over_this_one_kJ_per_mol": {"triplet": {"ωB97M-V": 19.2, "PBE0-D3(BJ)": 18.1, "r²SCAN-D4": 21.2, "ωB97M(2)": 42.3}}, "starts_relaxed": {"by the learned potential": 90, "by DFT, until clearly higher": 3}, "in_PBE0-D3(BJ)": {"bonds_to_the_centre": [{"ligand": "Cp", "count": 1, "binds": "by 5 of its 5 possible donor atoms", "distances_Å": {"Mo–C": [2.248, 2.253, 2.348, 2.364, 2.394]}, "sum_of_those_bonds'_orders": 1.43, "ligand's_intrinsic_charge_e": -0.3}, {"ligand": "CO", "count": 1, "distances_Å": {"Mo–C": 1.956}, "bond_order": 1.15, "relaxed_force_constant_N_per_m": 282, "ligand's_intrinsic_charge_e": -0.14}, {"ligand": "NO", "count": 1, "distances_Å": {"Mo–N": 1.782}, "bond_order": 1.64, "relaxed_force_constant_N_per_m": 542, "ligand's_intrinsic_charge_e": -0.21}], "angles_degrees": {"C–Mo–Cp": [119], "C–Mo–N": [92], "Cp–Mo–N": [124]}, "centre's_charge_e": {"intrinsic": 0.65, "Bader": 1.32}, "dipole_moment_D": 4.06, "highest_filled_level_eV": -5.72, "orbital_gap_eV": 3.25, "zero_point_energy_kJ_per_mol": 265.6, "entropy_at_298_K_J_per_mol_K": 402, "strongest_harmonic_infrared_bands_[cm⁻¹,km/mol]": [[479, 15], [801, 19], [813, 37], [1793, 1286], [2042, 1118]], "atoms_Å": "Mo 0.000 0.000 0.000; C 2.217 -0.431 -0.699; C 1.831 -1.249 0.401; C 0.778 -2.109 -0.018; C 0.516 -1.816 -1.395; C 1.388 -0.781 -1.788; H 3.003 0.307 -0.704; H 2.275 -1.235 1.385; H 0.322 -2.892 0.565; H -0.215 -2.306 -2.020; H 1.407 -0.315 -2.763; C -1.787 -0.647 0.466; O -2.765 -1.155 0.793; N 0.152 0.853 1.557; O 0.369 1.297 2.618"}}, {"species": "CO", "name": "carbon monoxide", "formula": "CO", "smiles": "[C-]#[O+]", "spin": "singlet"}], "notes_on_the_results": {"doubts": ["In ωB97M-V the triplet of MoCp(CO)(NO) is only 19 kJ/mol higher, which is too little to be sure of its spin."]}, "run_times": ["search over shapes, conformers and spins, with the learned potential OrbMol-v2, 3 runs (2 to 17 atoms): 11 to 211 s each on 4 vCPUs (AMD EPYC, Intel Xeon).", "PBE0-D3(BJ) relaxations and vibrations, in the DFT code, 2 runs (15 to 17 atoms): 765 to 826 s each on 8 vCPUs (AMD EPYC).", "single points in four functionals, with PBE0's charges and bond orders, in the DFT code, 3 runs (15 to 17 atoms): 204 to 455 s each on 8 vCPUs (AMD EPYC).", "PBE0-D3(BJ) relaxations and vibrations, in the DFT code (2 atoms): 6 s on 4 vCPUs (AMD EPYC).", "single points in four functionals, with PBE0's charges and bond orders, in the DFT code (2 atoms): 9 s on 4 vCPUs (AMD EPYC).", "PBE0 single points without and with spin–orbit coupling, in the DFT code, 2 runs (15 to 17 atoms): 19 to 29 s each on 8 vCPUs (AMD EPYC).", "CCSD(T) in a triple-zeta basis, and MP2 in a quadruple-zeta one, in the DFT code (17 atoms): 619 s on 32 vCPUs (AMD EPYC).", "CCSD(T) in a triple-zeta basis, and MP2 in a quadruple-zeta one, in the DFT code (15 atoms): 471 s on 16 vCPUs (AMD EPYC).", "PBE0 single points without and with spin–orbit coupling, in the DFT code (2 atoms): 3 s on 4 vCPUs (AMD EPYC).", "CCSD(T) in a triple-zeta basis, and MP2 in a quadruple-zeta one, in the DFT code (2 atoms): 3 s on 4 vCPUs (AMD EPYC).", "PBE0-D3(BJ) single points of the two unrelaxed fragments, in the DFT code (15 atoms): 44 s on 8 vCPUs (AMD EPYC)."]}